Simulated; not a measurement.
{"series": "Ions by the loss of SiH3 from GeMeₙ(SiH3), in the gas", "what_changes": "the number of Me ligands, n", "about": "These values are gathered from the members' own records, and the series may have further members that aren't given here. A pair of members is compared in the methods that have both. The methods disagree on it if two put it in opposite orders, each by more than any stated margin, and it's otherwise too close to tell if one is within that margin. Signs are counted likewise. A percentage is null where the mean size is within the margin. Agreement between methods doesn't show that they're right.", "quantities": [{"quantity": "the threshold at 0 K of dissociative attachment, with the electron on what is lost, in eV", "methods_and_checks": ["A threshold is the least energy that an electron has to bring for the parts at rest, with no barrier or resonance calculated, and a negative one means that the step gives out energy. Single points in PySCF, in a triple-zeta basis with diffuse functions (quadruple zeta for CCSD(T)), on ωB97X-D3(BJ) structures, with a shared spin–orbit shift and, unless the value is vertical, zero-point energy. A member may never have been made. Each ion has the lowest form that any start reached. Other isomers weren't searched for, and may lie lower. Thresholds of attachment aren't checked against measurements."], "members": [{"member": "e⁻ + Ge(SiH3) → Ge + SiH3⁻", "note": "One determinant may give only part of the spin–orbit lowering of the free Ge, so thresholds that produce it may be too high.", "ωB97M-V": 0.91, "PBE0-D3(BJ)": 1.04, "r²SCAN-D4": 1.03, "B2GP-PLYP-D3(BJ)": 1.1, "CCSD(T)": 0.93}, {"member": "e⁻ + GeMe(SiH3) → GeMe + SiH3⁻", "ωB97M-V": 0.95, "PBE0-D3(BJ)": 1.05, "r²SCAN-D4": 0.99, "B2GP-PLYP-D3(BJ)": 1.15, "CCSD(T)": 1.02}, {"member": "e⁻ + GeMe2(SiH3) → GeMe2 + SiH3⁻", "note": "GeMe2 keeps 1 imaginary mode, of up to 65i cm⁻¹, which pushing the atoms that way didn't remove.", "ωB97M-V": 0.42, "PBE0-D3(BJ)": 0.69, "r²SCAN-D4": 0.72, "B2GP-PLYP-D3(BJ)": 0.71, "CCSD(T)": 0.54}, {"member": "e⁻ + GeMe3(SiH3) → GeMe3 + SiH3⁻", "ωB97M-V": 1.71, "PBE0-D3(BJ)": 1.77, "r²SCAN-D4": 1.69, "B2GP-PLYP-D3(BJ)": 1.91, "CCSD(T)": 1.81}], "agreement": {"margin": 0.05, "all methods": {"on_each_member's_sign": {"agree": 4, "disagree": 0}, "on_each_pair's_order": {"agree": 5, "disagree": 0, "too_close_to_tell": 1}}, "PBE0-D3(BJ) against ωB97M-V": {"on_each_member's_sign": {"agree": 4, "disagree": 0}, "on_each_pair's_order": {"agree": 5, "disagree": 0, "too_close_to_tell": 1}, "mean_difference": 0.14, "mean_absolute_difference_as_percent_of_the_mean_size": 14.0, "mean_absolute_difference_in_changes_between_members_as_percent_of_their_mean_size": 16.9}, "r²SCAN-D4 against ωB97M-V": {"on_each_member's_sign": {"agree": 4, "disagree": 0}, "on_each_pair's_order": {"agree": 5, "disagree": 0, "too_close_to_tell": 1}, "mean_difference": 0.11, "mean_absolute_difference_as_percent_of_the_mean_size": 12.0, "mean_absolute_difference_in_changes_between_members_as_percent_of_their_mean_size": 26.6}, "B2GP-PLYP-D3(BJ) against ωB97M-V": {"on_each_member's_sign": {"agree": 4, "disagree": 0}, "on_each_pair's_order": {"agree": 5, "disagree": 0, "too_close_to_tell": 1}, "mean_difference": 0.22, "mean_absolute_difference_as_percent_of_the_mean_size": 22.1, "mean_absolute_difference_in_changes_between_members_as_percent_of_their_mean_size": 7.7}, "CCSD(T) against ωB97M-V": {"on_each_member's_sign": {"agree": 4, "disagree": 0}, "on_each_pair's_order": {"agree": 5, "disagree": 0, "too_close_to_tell": 1}, "mean_difference": 0.0775, "mean_absolute_difference_as_percent_of_the_mean_size": 7.8, "mean_absolute_difference_in_changes_between_members_as_percent_of_their_mean_size": 8.4}}}, {"quantity": "the threshold at 0 K of dissociative ionisation, in eV", "methods_and_checks": ["A threshold is the least energy that an electron has to bring for the parts at rest, with no barrier or resonance calculated, and a negative one means that the step gives out energy. Single points in PySCF, in a triple-zeta basis with diffuse functions (quadruple zeta for CCSD(T)), on ωB97X-D3(BJ) structures, with a shared spin–orbit shift and, unless the value is vertical, zero-point energy. A member may never have been made. Each ion has the lowest form that any start reached. Other isomers weren't searched for, and may lie lower. The check that follows covers only the members that are marked as within it. On 16 measured thresholds of dissociative ionisation (of halomethanes, three hydrides and three carbonyls), ωB97M-V is off by a mean of 0.25 eV (2.1%), which passes the limit of 3% that was set beforehand, as do its trends."], "members": [{"member": "e⁻ + Ge(SiH3) → Ge⁺ + SiH3 + 2 e⁻", "ωB97M-V": 10.02, "PBE0-D3(BJ)": 10.18, "r²SCAN-D4": 10.26, "B2GP-PLYP-D3(BJ)": 10.06, "CCSD(T)": 10.1}, {"member": "e⁻ + GeMe(SiH3) → GeMe⁺ + SiH3 + 2 e⁻", "ωB97M-V": 9.3, "PBE0-D3(BJ)": 9.38, "r²SCAN-D4": 9.39, "B2GP-PLYP-D3(BJ)": 9.35, "CCSD(T)": 9.4}, {"member": "e⁻ + GeMe2(SiH3) → GeMe2⁺ + SiH3 + 2 e⁻", "ωB97M-V": 9.71, "PBE0-D3(BJ)": 9.74, "r²SCAN-D4": 9.72, "B2GP-PLYP-D3(BJ)": 9.76, "CCSD(T)": 9.87}, {"member": "e⁻ + GeMe3(SiH3) → GeMe3⁺ + SiH3 + 2 e⁻", "ωB97M-V": 9.39, "PBE0-D3(BJ)": 9.35, "r²SCAN-D4": 9.32, "B2GP-PLYP-D3(BJ)": 9.41, "CCSD(T)": 9.51}], "agreement": {"margin": 0.05, "all methods": {"on_each_member's_sign": {"agree": 4, "disagree": 0}, "on_each_pair's_order": {"agree": 5, "disagree": 1}}, "PBE0-D3(BJ) against ωB97M-V": {"on_each_member's_sign": {"agree": 4, "disagree": 0}, "on_each_pair's_order": {"agree": 5, "disagree": 0, "too_close_to_tell": 1}, "mean_difference": 0.0575, "mean_absolute_difference_as_percent_of_the_mean_size": 0.8, "mean_absolute_difference_in_changes_between_members_as_percent_of_their_mean_size": 26.2}, "r²SCAN-D4 against ωB97M-V": {"on_each_member's_sign": {"agree": 4, "disagree": 0}, "on_each_pair's_order": {"agree": 5, "disagree": 1}, "mean_difference": 0.0675, "mean_absolute_difference_as_percent_of_the_mean_size": 1.1, "mean_absolute_difference_in_changes_between_members_as_percent_of_their_mean_size": 40.7}, "B2GP-PLYP-D3(BJ) against ωB97M-V": {"on_each_member's_sign": {"agree": 4, "disagree": 0}, "on_each_pair's_order": {"agree": 6, "disagree": 0}, "mean_difference": 0.04, "mean_absolute_difference_as_percent_of_the_mean_size": 0.4, "mean_absolute_difference_in_changes_between_members_as_percent_of_their_mean_size": 4.0}, "CCSD(T) against ωB97M-V": {"on_each_member's_sign": {"agree": 4, "disagree": 0}, "on_each_pair's_order": {"agree": 6, "disagree": 0}, "mean_difference": 0.115, "mean_absolute_difference_as_percent_of_the_mean_size": 1.2, "mean_absolute_difference_in_changes_between_members_as_percent_of_their_mean_size": 10.5}}}, {"quantity": "the threshold at 0 K of dissociative attachment, with the electron on what remains, in eV", "methods_and_checks": ["A threshold is the least energy that an electron has to bring for the parts at rest, with no barrier or resonance calculated, and a negative one means that the step gives out energy. Single points in PySCF, in a triple-zeta basis with diffuse functions (quadruple zeta for CCSD(T)), on ωB97X-D3(BJ) structures, with a shared spin–orbit shift and, unless the value is vertical, zero-point energy. A member may never have been made. Each ion has the lowest form that any start reached. Other isomers weren't searched for, and may lie lower. Thresholds of attachment aren't checked against measurements."], "members": [{"member": "e⁻ + Ge(SiH3) → Ge⁻ + SiH3", "ωB97M-V": 1.2, "PBE0-D3(BJ)": 1.05, "r²SCAN-D4": 0.87, "B2GP-PLYP-D3(BJ)": 1.18, "CCSD(T)": 1.03}, {"member": "e⁻ + GeMe(SiH3) → GeMe⁻ + SiH3", "ωB97M-V": 1.69, "PBE0-D3(BJ)": 1.52, "r²SCAN-D4": 1.3, "B2GP-PLYP-D3(BJ)": 1.65, "CCSD(T)": 1.57}, {"member": "e⁻ + GeMe2(SiH3) → GeMe2⁻ + SiH3", "ωB97M-V": 1.41, "PBE0-D3(BJ)": 1.43, "r²SCAN-D4": 1.3, "B2GP-PLYP-D3(BJ)": 1.46, "CCSD(T)": 1.37}, {"member": "e⁻ + GeMe3(SiH3) → GeMe3⁻ + SiH3", "ωB97M-V": 1.93, "PBE0-D3(BJ)": 1.98, "r²SCAN-D4": 1.83, "B2GP-PLYP-D3(BJ)": 2.0, "CCSD(T)": 1.92}], "agreement": {"margin": 0.05, "all methods": {"on_each_member's_sign": {"agree": 4, "disagree": 0}, "on_each_pair's_order": {"agree": 5, "disagree": 0, "too_close_to_tell": 1}}, "PBE0-D3(BJ) against ωB97M-V": {"on_each_member's_sign": {"agree": 4, "disagree": 0}, "on_each_pair's_order": {"agree": 6, "disagree": 0}, "mean_difference": -0.0625, "mean_absolute_difference_as_percent_of_the_mean_size": 6.3, "mean_absolute_difference_in_changes_between_members_as_percent_of_their_mean_size": 33.6}, "r²SCAN-D4 against ωB97M-V": {"on_each_member's_sign": {"agree": 4, "disagree": 0}, "on_each_pair's_order": {"agree": 5, "disagree": 0, "too_close_to_tell": 1}, "mean_difference": -0.232, "mean_absolute_difference_as_percent_of_the_mean_size": 14.9, "mean_absolute_difference_in_changes_between_members_as_percent_of_their_mean_size": 44.1}, "B2GP-PLYP-D3(BJ) against ωB97M-V": {"on_each_member's_sign": {"agree": 4, "disagree": 0}, "on_each_pair's_order": {"agree": 6, "disagree": 0}, "mean_difference": 0.015, "mean_absolute_difference_as_percent_of_the_mean_size": 2.9, "mean_absolute_difference_in_changes_between_members_as_percent_of_their_mean_size": 16.2}, "CCSD(T) against ωB97M-V": {"on_each_member's_sign": {"agree": 4, "disagree": 0}, "on_each_pair's_order": {"agree": 6, "disagree": 0}, "mean_difference": -0.085, "mean_absolute_difference_as_percent_of_the_mean_size": 5.5, "mean_absolute_difference_in_changes_between_members_as_percent_of_their_mean_size": 22.7}}}]}